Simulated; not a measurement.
{"formula": "C3H6O2", "space_group": "P2_1/c", "property": "Bader charges", "method": {"name": "r²SCAN+rVV10, with Bader's analysis of the density", "program": "our DFT code", "known_error": "In our tests on over 100 crystals, our DFT code's and VASP's mean charges of an element differed by 0.01 e in the median, and by about 0.3 e at most, in perchlorates, where our DFT code's match a calculation with all the electrons."}, "notes": ["Sites are numbered by element in the order of the structure's list, and are given only where an element's atoms differ by 0.05 e or more.", "A Bader charge is not an oxidation state: in a salt it's usually smaller, and in an alloy it also counts how the atoms share the space.", "Our own script averages the atoms' charges, and gives any maximum of the density on a bond between two like atoms of a non-metal or metalloid to those atoms.", "The remaining notes are on the crystal's structure and ground state.", "In a crystal of molecules, the gap in r²SCAN+rVV10 was typically 35 to 45% narrower than by G₀W₀ in our tests."], "values": {"mean_charges_e": {"C": 0.55, "H": 0.14, "O": -1.25}, "charges_of_unlike_sites_e": {"C1": 0.0, "C2": 0.01, "C3": 1.63, "H1": 0.03, "H2": 0.08, "H3": 0.01, "H4": 0.02, "H5": 0.65, "H6": 0.07}, "mean_basin_volumes_Å3": {"C": 7.7, "H": 5.5, "O": 17.0}}, "structure": {"cell": {"a": 3.803, "b": 8.885, "c": 10.681, "beta": 88.33}, "sites": [["C", "4e", 0.0683, 0.0844, 0.1431], ["C", "4e", 0.2135, 0.1849, 0.2441], ["C", "4e", 0.3308, 0.1013, 0.3569], ["H", "4e", -0.0218, 0.1522, 0.0653], ["H", "4e", 0.0166, 0.2335, 0.7776], ["H", "4e", 0.1523, 0.5171, 0.3209], ["H", "4e", 0.2682, 0.0066, 0.1065], ["H", "4e", 0.4091, 0.6201, 0.9925], ["H", "4e", 0.4339, 0.2535, 0.2092], ["O", "4e", 0.261, 0.5323, 0.8764], ["O", "4e", 0.4864, 0.6834, 0.0657]], "relaxed_in": "r²SCAN+rVV10", "starting_structure": "a measured one from the Crystallography Open Database"}, "ground_state": {"method": "r²SCAN+rVV10", "program": "our DFT code", "energy_above_hull_meV_per_atom": 90, "magnetic_order": "none"}, "notes_on_the_results": {"notes": ["The remaining notes are on the crystal's structure and ground state.", "Its volume ends 10% smaller than in the measured structure from which it began. The calculation leaves out thermal and zero-point expansion."]}, "run_times": {"this_property": ["Our DFT code, r²SCAN+rVV10 single point with Bader charges (44 atoms, 120 k-points): 21 s on 16 vCPUs (AMD EPYC)."]}}